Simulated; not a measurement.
{"formula": "Ag6In3Al", "space_group": "P2_1/m", "property": "relaxed structure and formation energy", "method": {"name": "r²SCAN", "program": "dft", "known_error": "On alloys and other crystals with few anions or none in our tests, it missed measured formation enthalpies by 0.05 eV per atom and volumes by 1.5% on average. Its competing phases and elements may have used any of our builds. Put on one zero, their energies agreed within 0.13 meV per atom in nine of ten, but about one magnetic run in fifty ended in another state."}, "notes": ["A learned potential took the relaxation's first steps, and DFT finished it. No distortion of lower symmetry was looked for, except any that an order of spins or orbitals brings, so the crystal may be unstable against one.", "The hull is built from a list of measured and predicted phases of these elements, in the same method. Most of those were relaxed by a learned potential and then loosely by DFT, which in a few left the potential's cell as it was.", "In our tests the cohesive energies of 22 transition metals missed by 0.4 eV per atom on average, and a compound carries its elements' errors in proportion.", "The states at the Fermi level are averaged over about 0.1 eV.", "A label such as Ag1 counts that element's sites, in the structure's order.", "The formation energy is relative to fcc Ag, tetragonal In and fcc Al.", "Our list of phases has no other structure of this formula, so none was compared."], "structure": {"cell": {"a": 9.449, "b": 4.235, "c": 9.406, "beta": 91.96}, "sites": [["Ag", "2e", 0.0007, 0.25, 0.2748], ["Ag", "2e", 0.1862, 0.25, 0.6347], ["Ag", "2e", 0.2957, 0.25, 0.3553], ["Ag", "2e", 0.3996, 0.25, 0.0566], ["Ag", "2e", 0.6104, 0.25, 0.4514], ["Ag", "2e", 0.8087, 0.25, 0.8313], ["In", "2e", 0.1027, 0.25, 0.9555], ["In", "2e", 0.5077, 0.25, 0.7384], ["In", "2e", 0.6993, 0.25, 0.1516], ["Al", "2e", 0.8991, 0.25, 0.5487]], "relaxed_in": "r²SCAN", "before_relaxation": {"source": "a calculated one from the Alexandria database", "space_group": "P2_1/m", "cell": {"a": 9.469, "b": 4.358, "c": 9.487, "beta": 93.63}, "sites": [["Ag", "2e", 0.0021, 0.25, 0.282], ["Ag", "2e", 0.1845, 0.25, 0.6273], ["Ag", "2e", 0.3024, 0.25, 0.352], ["Ag", "2e", 0.4015, 0.25, 0.0555], ["Ag", "2e", 0.6123, 0.25, 0.4519], ["Ag", "2e", 0.8092, 0.25, 0.8297], ["In", "2e", 0.1012, 0.25, 0.9575], ["In", "2e", 0.5029, 0.25, 0.7382], ["In", "2e", 0.7038, 0.25, 0.152], ["Al", "2e", 0.8965, 0.25, 0.5524]]}}, "values": {"formation_energy_eV_per_atom": 0.0, "energy_above_hull_meV_per_atom": 64, "cohesive_energy_eV_per_atom": 2.8, "band_gap_eV": 0.0, "states_at_fermi_level_per_eV_per_atom": 0.3, "unenhanced_sommerfeld_coefficient_mJ_per_K2_per_mol_of_atoms": 0.71, "density_g_per_cm3": 8.99, "volume_Å3_per_atom": 18.81, "magnetic_order": "none", "dimensions_of_bonding": 3, "is_polar": false, "nearest_neighbours_Å": {"Ag–Al": 2.78, "Ag–Ag": 2.86, "Ag–In": 2.9}, "neighbours": {"Ag1 and Ag2": "3 Al at 2.78 to 2.83 Å, 5 Ag at 2.86 to 2.99 Å and 4 In at 3.04 to 3.18 Å [cuboctahedron]", "Ag3": "8 Ag at 2.86 to 3.08 Å, 2 Al at 2.97 Å and 2 In at 2.97 Å [cuboctahedron]", "Ag4": "7 In at 2.93 to 3.20 Å and 5 Ag (1 at 3.01, 2 at 3.06 and 2 at 3.10 Å) [cuboctahedron]", "Ag5": "1 Al at 2.85 Å, 4 In (1 at 2.90, 2 at 2.96 and 1 at 2.97 Å) and 7 Ag at 2.91 to 3.13 Å [cuboctahedron]", "Ag6": "1 Al at 2.82 Å, 6 Ag (2 at 2.90, 2 at 2.97 and 2 at 3.10 Å) and 5 In at 2.95 to 3.22 Å [cuboctahedron]", "In1": "8 Ag at 2.93 to 3.18 Å and 4 In (2 at 3.01 and 2 at 3.02 Å) [cuboctahedron]", "In2": "10 Ag at 2.90 to 3.20 Å and 2 In at 3.09 Å [cuboctahedron]", "In3": "8 Ag at 2.94 to 3.22 Å and 4 In (2 at 3.02 and 2 at 3.09 Å) [cuboctahedron]", "Al": "10 Ag at 2.78 to 2.97 Å and 2 Al at 3.01 Å [cuboctahedron]"}, "lowest_mixture_of_other_formulas": [{"formula": "Ag4Al", "space_group": "P2_13", "share_of_atoms": 0.5, "formation_energy_eV_per_atom": -0.062, "structure_is_by_analogy": true}, {"formula": "AgIn2", "space_group": "Fm-3m", "share_of_atoms": 0.42, "formation_energy_eV_per_atom": -0.066, "structure_is_by_analogy": true}, {"formula": "Ag3In", "space_group": "Pmmn", "share_of_atoms": 0.08, "formation_energy_eV_per_atom": -0.054, "structure_is_by_analogy": true}], "energy_above_that_mixture_meV_per_atom": 64}, "notes_on_the_results": {"notes": ["The AgIn₂ in the mixture lies 19 meV per atom below a measured form, which is in space group I4/mcm (COD 1509415).", "No lower state came from starting with parallel spins."]}, "run_times": {"relaxation_and_ground_state": ["The learned potential PET-MAD, first guess at the structure, which DFT may not use (20 atoms): 10 s on 4 vCPUs (AMD EPYC).", "r²SCAN single point (20 atoms, 24 k-points, spin-polarised): 56 s on 4 vCPUs (Intel Xeon).", "r²SCAN single point, 4 runs (20 atoms): from 12 s (90 k-points, light settings) to 37 s (240 k-points) on 16 vCPUs (Intel Xeon), summing to 82 s.", "r²SCAN relaxation, 2 runs (20 atoms, 5 steps): 23 s (108 k-points) and 83 s (240 k-points) on 16 vCPUs (Intel Xeon).", "r²SCAN single point with band energies (20 atoms, 126 k-points, bands at 192 k-points): 43 s on 16 vCPUs (Intel Xeon).", "Together these used 66 vCPU-minutes."]}}